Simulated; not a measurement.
{"formula": "MoO3", "space_group": "Pna2_1", "property": "point defect", "of": {"defect": "interstitial Li"}, "method": {"name": "DD-RSH-CAM supercell at one k-point, with the atoms held where r²SCAN left them after a search in PBEsol, and corrected for its size", "program": "VASP 6.6.1, with our DFT code for the band gap and the permittivities, and pydefect 0.10.1 for the correction", "known_error": "This sort of defect wasn't checked systematically, but donors' levels deeper than 0.1 eV were 0.4 eV from measured ones on average, and anion vacancies' 0.2 eV."}, "notes": ["Charges from +1 to −1 were calculated, in a supercell of 64 atoms whose images lie 10.6 Å apart. There, at one mean-value k-point, away from Γ, VASP relaxed eight defect structures with PBEsol, and then, with r²SCAN, the best at each charge that the defect held. A relaxation stops, often at its first step in the second functional, once it is predicted to gain under 4 meV more in the first or 8 meV in the second, and that gain is counted. One that runs out of steps may have up to 50 meV left. The size correction (after Kumagai and Oba) uses a static permittivity of 10 to 125 by axis.", "Only its likeliest places were calculated, so a lower one may have been missed. Only the nearest neighbours are listed, so longer bonds may be left out.", "A shallow level's depth isn't the hybrid's own, since the model takes its mass and permittivity from the study in r²SCAN.", "The remaining notes are on the crystal's structure and ground state.", "The gap in r²SCAN is typically 20 to 30% too narrow, by our tests."], "caution": "Some of these results are doubtful; see the notes after them.", "values": {"host_band_gap_eV": 3.9, "stable_charges": [1, 0], "transition_levels": [{"charges": "+1/0", "above_valence_band_eV": 3.89, "below_conduction_band_eV": 0.02, "kind": "shallow donor"}]}, "structure": {"cell": {"a": 5.587, "b": 5.423, "c": 7.164}, "sites": [["Mo", "4a", 0.0834, 0.006, 0], ["O", "4a", 0.0083, 0.9309, 0.2479], ["O", "4a", 0.1987, 0.2867, 0.4594], ["O", "4a", 0.2512, 0.7711, 0.5362]], "relaxed_in": "r²SCAN", "starting_structure": "a calculated one from the Alexandria database"}, "ground_state": {"method": "r²SCAN", "program": "our DFT code", "energy_above_hull_meV_per_atom": 0, "magnetic_order": "none"}, "notes_on_the_results": {"notes": ["VASP then ran DD-RSH-CAM on two of the defect's structures and on the perfect cell, with the atoms held. Those are the states that were stable in r²SCAN or might become so, and the hybrid hasn't tested any other charge. The valence-band top is the perfect cell's highest level, moved by r²SCAN's step from its k-point to the true top, and the gap of 3.9 eV is DD-RSH-CAM's by our DFT code. DD-RSH-CAM's share of exact exchange falls from 100% at short range to 19% at long range, which is the inverse of the crystal's electronic permittivity, and is half way between at 0.4 Å. Where a band edge is made of d levels whose shell isn't full, DD-RSH-CAM's gap can be far too wide: by 1 to 3 eV in the monoxides from MnO to NiO (Liu et al., 2020, J. Phys.: Condens. Matter 32, 015502). In our tests it is 0.7 eV too wide in TiO₂, whose shell is empty, and in LiCoO₂, whose cobalt has no moment, it is 6.5 eV where HSE06 gives 4.2.", "As the Fermi level rises through the gap, the defect's charge goes from +1 to 0. (+1/0) is shallow: no deeper state of its electron was found, and a hydrogen-like model with a calculated band mass of 0.61 free-electron masses binds it by roughly 0.016 eV. No negative state was found to be stable in the gap.", "Counting from the valence-band top, the study from r²SCAN's energies, in HSE06's gap of 3.1 eV, has (+1/0) shallow, about 0.016 eV from the conduction-band bottom by a hydrogen-like model.", "At a charge of +1, it has 3 O at 1.88 to 2.19 Å.", "In DD-RSH-CAM some of the charge is in a band at a charge of 0, so that state is left out.", "These further numbers aren't settled. A state at a charge of 0 isn't counted, since some of the charge is in a band. If it is counted, then by DD-RSH-CAM's own states, at +1 and 0, (+1/0) lies 0.31 eV inside the conduction band. The energy of so spread an electron depends on the cell. At its one k-point, the perfect crystal's lowest empty level lies 0.39 eV above the conduction-band bottom, and the electron gains up to 0.36 eV by exchange with itself."]}, "run_times": {"this_property": ["Our DFT code, r²SCAN DFPT permittivity and Born charges with their ground state (16 atoms, 72 k-points, further k-points of its own for the field's response): 15 s on 16 vCPUs (AMD EPYC).", "Our DFT code, RPA@r²SCAN dielectric matrix at one q-point with its ground state (16 atoms, 2 k-points, 905 empty bands, 150 eV screening cutoff): 15 s on 16 vCPUs (AMD EPYC).", "Our DFT code, DD-RSH-CAM single point (16 atoms, 54 k-points): 57 s on 16 vCPUs (AMD EPYC).", "Our DFT code, DD-RSH-CAM's screened stand-in single point with band energies (16 atoms, 54 k-points, bands at 3 k-points): 1.8 min on 16 vCPUs (AMD EPYC).", "Our DFT code, r²SCAN single point (16 atoms, 48 k-points): 8 s on 4 vCPUs (AMD EPYC).", "Our DFT code, HSE06 single point with band energies (16 atoms, 54 k-points, bands at 3 k-points): 83 s on 16 vCPUs (AMD EPYC).", "Our DFT code, r²SCAN single point with band energies (16 atoms, 96 k-points, bands at 4 k-points): 16 s on 4 vCPUs (AMD EPYC).", "Our DFT code, r²SCAN DFPT Γ-point phonons, permittivity and Born charges with their ground state (16 atoms, 72 k-points, further k-points of its own for the field's response): 51 s on 16 vCPUs (AMD EPYC).", "Our DFT code, r²SCAN DFPT Γ-point phonons with their ground state (16 atoms, 280 k-points): 91 s on 16 vCPUs (AMD EPYC).", "pydefect, finite-size charge corrections, 14 runs: 2 to 3 s each on 4 vCPUs (AMD EPYC), summing to 40 s.", "Its runs, timed or not, include those on the perfect crystal, and the semilocal search for the defect's structures."]}}